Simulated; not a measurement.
{"formula": "Hf2Ta2Al3", "space_group": "P6/mmm", "property": "Bader charges", "method": {"name": "r²SCAN, with Bader's analysis of the density", "program": "our DFT code", "known_error": "In our tests on over 100 crystals, our DFT code's and VASP's mean charges of an element differed by 0.01 e in the median, and by about 0.3 e at most, in perchlorates, where our DFT code's match a calculation with all the electrons."}, "notes": ["A Bader charge is not an oxidation state: in a salt it's usually smaller, and in an alloy it also counts how the atoms share the space.", "Our own script averages the atoms' charges, and gives any maximum of the density on a bond between two like atoms of a non-metal or metalloid to those atoms.", "Electrons between the atoms, as in an electride, count as an atom's unless the density has a maximum there.", "The values leave out spin–orbit coupling."], "structure": {"cell": {"a": 5.205, "c": 5.289}, "sites": [["Hf", "2c", "1/3", "2/3", 0], ["Ta", "2e", 0, 0, 0.2377], ["Al", "3g", 0.5, 0, 0.5]], "relaxed_in": "r²SCAN", "starting_structure": "a calculated one, made by putting other elements into a structure from the Materials Project or the Crystallography Open Database and relaxing it with the learned potential PET-OMat"}, "values": {"mean_charges_e": {"Hf": 1.02, "Ta": -0.3, "Al": -0.48}, "mean_basin_volumes_Å3": {"Hf": 16.4, "Ta": 20.7, "Al": 16.6}}, "ground_state": {"method": "r²SCAN", "program": "our DFT code", "energy_above_hull_meV_per_atom": 0, "magnetic_order": "none"}, "run_times": {"this_property": ["Our DFT code, r²SCAN single point with Bader charges (7 atoms, 10×10×10 k-mesh): 23 s on 4 vCPUs (AMD EPYC)."]}}